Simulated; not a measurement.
{"formula": "KZnF3", "space_group": "Pm-3m", "property": "relaxed structure and ground state", "method": {"name": "r²SCAN+D4", "program": "dft", "in_general": "The crystal is relaxed with density functional theory in a plane-wave PAW code, using r²SCAN+D4, with spin. That is r²SCAN, a meta-GGA functional, with the D4 correction for dispersion forces. DFT starts from a learned potential's guess (PET-MAD or PET-OMat) where that lies near the starting structure, and from the starting structure too where the guess goes far. A few collinear magnetic orders are tried wherever a moment survives, and the relaxation keeps the starting symmetry unless such an order lowers it. All this is at 0 K, for perfectly ordered crystals, without zero-point energy, spin–orbit coupling or a Hubbard U. D4 adds an attraction between pairs of atoms, whose strength goes by their elements, their numbers of neighbours and their estimated charges, and a term for triples. For many elements the pairs' strength can change abruptly with the number of neighbours, which put steps of up to 40 meV per atom in the energies of their measured crystals as we scaled the cells. Such steps turned up with Be, Na, Mg, K, Ca, Cr, Mn, Fe, Co, Ni, Rb, Sr, Tc, Ru, Pd, In, Sn, Cs, Ba, Eu, Re, Os, Tl and Pb, though seldom with some of them. Smaller ones, of up to about 7 meV per atom, also turned up with some of the other elements, most often Mo and W."}, "notes": ["The dispersion term of r²SCAN+D4 can change abruptly with an atom's number of neighbours. As we scaled measured crystals' cells, this put steps of up to 12 meV per atom in the energies of some with K. We didn't check this crystal or its elements' references for such a step. One could make its cell and energy wrong."], "structure": {"cell": {"a": 4.038}, "sites": [["K", "1a", 0, 0, 0], ["Zn", "1b", 0.5, 0.5, 0.5], ["F", "3c", 0, 0.5, 0.5]], "relaxed_in": "r²SCAN+D4", "starting_structure": "a measured one from the Crystallography Open Database", "before_relaxation": {"space_group": "Pm-3m", "cell": {"a": 4.05}, "sites": [["K", "1a", 0, 0, 0], ["Zn", "1b", 0.5, 0.5, 0.5], ["F", "3c", 0, 0.5, 0.5]]}}, "values": {"volume_Å3_per_atom": 13.17, "density_g_per_cm3": 4.07, "formation_energy_eV_per_atom": -2.852, "band_gap_eV": 4.65, "least_direct_gap_eV": 6.66, "magnetic_order": "none"}, "measured": ["Measured at an unlisted temperature: a = 4.050 Å (Wyckoff, The Structure of Crystals, second edition, 1931; COD 5910077). Cells that old were often given in kX units, and so may be 0.2% too short. The relaxed volume is 0.9% smaller."], "notes_on_the_results": {"notes": ["Relaxed KZnF₃: space group Pm-3m, 5 atoms in the primitive cell, 13.17 Å³ per atom, 4.07 g/cm³", "Neighbours: K has 12 F at 2.86 Å [KF₁₂ cuboctahedron]. Zn has 6 F at 2.02 Å [ZnF₆ octahedron]. F has 2 Zn at 2.02 Å (180° apart) and 4 K at 2.86 Å. The shortest K–Zn distance is 3.50 Å.", "Formation energy: −2.852 eV per atom, from bcc K (space group Im-3m), hcp Zn (space group P6_3/mmc) and F₂ molecules.", "Magnetism: no moments survive from a start with parallel spins.", "Band gap (r²SCAN+D4): 4.65 eV, indirect, from R to Γ. The least direct gap is 6.66 eV, at Γ."]}, "run_times": {"this_calculation": ["r²SCAN+D4 single point, 2 runs (5 atoms): 3 s (128 k-points, spin-polarised) and 3 s (9×9×9 k-mesh) on 4 vCPUs (AMD EPYC).", "r²SCAN+D4 relaxation (5 atoms, 128 k-points, 4 steps): 3 s on 4 vCPUs (AMD EPYC).", "r²SCAN+D4 single point with band energies, 2 runs (5 atoms, 128 k-points): 1 s (bands at 4 k-points) and 2 s (bands at 45 k-points) on 4 vCPUs (AMD EPYC).", "Together these used 48 vCPU-seconds."]}}